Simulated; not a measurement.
{"formula": "Sc2O2Se", "space_group": "P6_3/mmc", "property": "relaxed structure and formation energy", "method": {"name": "r²SCAN", "program": "dft", "known_error": "On oxides and halides in our tests, it missed measured formation enthalpies by 0.07 eV per atom and volumes by 1% on average. Its competing phases and elements may have used any of our builds. Put on one zero, their energies agreed within 0.13 meV per atom in nine of ten, but about one magnetic run in fifty ended in another state."}, "notes": ["A learned potential took the relaxation's first steps, and DFT finished it. No distortion of lower symmetry was looked for, except any that an order of spins or orbitals brings, so the crystal may be unstable against one.", "The hull is built from a list of measured and predicted phases of these elements, in the same method. Most of those were relaxed by a learned potential and then loosely by DFT, which in a few left the potential's cell as it was.", "In our tests the cohesive energies of 22 transition metals missed by 0.4 eV per atom on average, and a compound carries its elements' errors in proportion.", "The formation energy is relative to hcp Sc (ferromagnetic in r²SCAN, unlike the real metal; the moments lower that metal by about 40 meV per Sc atom), O₂ molecules and trigonal Se.", "The gap in r²SCAN is typically 20 to 30% too narrow, by our tests."], "values": {"formation_energy_eV_per_atom": -3.228, "energy_above_hull_meV_per_atom": 0, "cohesive_energy_eV_per_atom": 6.48, "band_gap_eV": 1.48, "gap_is_direct": false, "least_direct_gap_eV": 2.32, "density_g_per_cm3": 4.66, "volume_Å3_per_atom": 14.3, "magnetic_order": "none", "dimensions_of_bonding": 3, "is_polar": false, "nearest_neighbours_Å": {"Sc–O": 2.13, "Sc–Se": 2.81}, "neighbours": {"Sc": "4 O at 2.13 Å and 3 Se at 2.81 Å", "O": "4 Sc at 2.13 Å", "Se": "6 Sc at 2.81 Å"}, "shortest_distances_of_other_pairs_Å": {"Sc–Sc": 3.35}, "lowest_mixture_of_other_formulas": [{"formula": "Sc2O3", "space_group": "Ia-3", "share_of_atoms": 0.667, "formation_energy_eV_per_atom": -3.857, "structure_is_from": "the Materials Project"}, {"formula": "Sc2Se3", "space_group": "Fddd", "share_of_atoms": 0.333, "formation_energy_eV_per_atom": -1.97, "structure_is_from": "the Materials Project"}], "energy_above_that_mixture_meV_per_atom": 0}, "structure": {"cell": {"a": 3.581, "c": 12.879}, "sites": [["Sc", "4f", "1/3", "2/3", 0.1022], ["O", "4f", "1/3", "2/3", 0.5633], ["Se", "2b", 0, 0, 0.25]], "relaxed_in": "r²SCAN", "before_relaxation": {"source": "a calculated one, made by putting other elements into a structure from the Materials Project or the Crystallography Open Database and relaxing it with the learned potential PET-OMat", "space_group": "P6_3/mmc", "cell": {"a": 3.598, "c": 12.993}, "sites": [["Sc", "4f", "1/3", "2/3", 0.1025], ["O", "4f", "1/3", "2/3", 0.564], ["Se", "2b", 0, 0, 0.25]]}}, "notes_on_the_results": {"notes": ["Through its 4 O and 3 Se, Sc shares a face with 1 Sc, edges with 9 Sc, and corners with 6 Sc.", "Another structure of this formula, one built by analogy with a form of Lu₂O₂Se, in space group P-3m1, lies 11 meV per atom above the crystal.", "The relaxed crystal is itself among the listed phases, one built by analogy with a form of Sc₂O₂S.", "No moments survive from a start with parallel spins.", "The band gap is indirect, from Γ to K. The least direct gap lies at Γ."]}, "run_times": {"relaxation_and_ground_state": ["r²SCAN single point, 2 runs (10 atoms): 9 s (98 k-points, spin-polarised) and 9 s (363 k-points) on 4 vCPUs (AMD EPYC).", "r²SCAN relaxation (10 atoms, 98 k-points, 6 steps): 10 s on 4 vCPUs (AMD EPYC).", "r²SCAN single point with band energies, 2 runs (10 atoms, 98 k-points): 6 s (bands at 6 k-points) and 9 s (bands at 58 k-points) on 4 vCPUs (AMD EPYC).", "Together these used 2.9 vCPU-minutes."]}}